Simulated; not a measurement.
{"formula": "CaAgZn2F8", "space_group": "I-4m2", "property": "magnetic ordering temperature, exchange couplings and magnons", "method": {"name": "r²SCAN fit to collinear orders' energies, with a classical Monte Carlo", "program": "The DFT code and UppASD 6.0.2", "known_error": "Our tests had too few crystals with such spins to give its error."}, "notes": ["These values belong to the calculated collinear order, which may well not be the real one, and another order would have others.", "The couplings are from the energies of collinear orders, with the relaxed crystal held. 6 runs were made, in cells of up to 24 atoms. The k-meshes have 48 to 63 points.", "The model leaves out anisotropy, which can hold a collinear order against a small gain.", "The Curie–Weiss temperature is much rougher than an ordering temperature, and can have the wrong sign where couplings compete.", "A coupling's neighbours are the number of such pairs that an atom of its first site has, on average.", "With the same couplings, quantum spins S would have mean-field and Curie–Weiss temperatures (S + 1)/S times as large as these classical ones.", "The remaining notes are on the crystal's structure and ground state.", "r²SCAN can choose the wrong magnetic order, or give one to a crystal that really has none."], "caution": "Some of these results are doubtful; see the notes after them.", "structure": {"cell": {"a": 7.02, "c": 6.968}, "sites": [["Ag", "2a", 0, 0, 0], ["Ca", "2c", 0, 0.5, 0.25], ["Zn", "2b", 0, 0, 0.5], ["Zn", "2d", 0, 0.5, 0.75], ["F", "8i", 0.1926, 0, 0.687], ["F", "8i", 0.3085, 0, 0.0552]], "relaxed_in": "r²SCAN", "starting_structure": "a calculated one from the Alexandria database"}, "values": {"neel_temperature_K": null, "mean_field_temperature_K": null, "curie_weiss_temperature_K": -48, "model_keeps_the_order": false, "magnon_bandwidth_meV": null, "mean_spins_with_what_they_induce_μB": {"Ag": 1.0}, "chief_couplings": [{"pair": "Ag–Ag", "distance_Å": 6.06, "neighbours": 8, "spins": "half opposed", "J_meV": 0.03}, {"pair": "Ag–Ag", "distance_Å": 6.97, "neighbours": 2, "spins": "parallel", "J_meV": -0.14}, {"pair": "Ag–Ag", "distance_Å": 7.02, "neighbours": 4, "spins": "opposed", "J_meV": -3.1}]}, "ground_state": {"method": "r²SCAN", "program": "dft", "energy_above_hull_meV_per_atom": 127, "magnetic_order": "antiferromagnetic"}, "notes_on_the_results": {"notes": ["They are fitted to E = −Σ J e·e over pairs of unit vectors, so a positive J favours parallel spins. There are 3 couplings, out to 7.0 Å, which take in those of longer bonds. They have as many terms as there are energies, so nothing tests the fit. Divalent silver is like divalent copper, for which KCuF₃ came out over four times too warm, and it has hardly been tested here.", "All of one atom's couplings add up to: Ag +12.1 meV. In such a sum each counts as positive where it favours this order. In the model, parallel spins lie 12 meV per spin above this order, with the structure held.", "Cooled in UppASD, the model ends in a spiral or canted state, 0.28 meV per spin below this order. That gain is 4.4% of the cooled state's energy. In that state the Ag–Ag pairs at 6.06 Å that are opposed in this order have a mean cosine of 0.00, and the Ag–Ag pairs at 6.97 Å that are parallel in this order have a mean cosine of −1.00.", "In a classical Monte Carlo (UppASD) the cooled state orders at 28 K, against 49 K in mean field. Since that state isn't the collinear order that was calculated, neither of its temperatures is given as a value.", "The remaining notes are on the crystal's structure and ground state.", "Without a U, the gap in r²SCAN of a compound with moments on an open d shell can be several times too narrow."]}, "run_times": {"this_property": ["r²SCAN single point, 4 runs (24 atoms, 48 k-points, spin-polarised): 23 to 29 s each on 4 vCPUs (AMD EPYC), summing to 1.8 min.", "r²SCAN single point, 2 runs (24 atoms, 63 k-points, spin-polarised): 14 to 15 s each on 16 vCPUs (AMD EPYC).", "UppASD, classical Heisenberg Monte Carlo temperature scan with the model's ground state (2 spins and 14 couplings per cell, supercells of some thousands of spins): 23 s on 16 vCPUs (AMD EPYC).", "Together these used 21 vCPU-minutes."]}}